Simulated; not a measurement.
{"material": "amorphous Si₆₃Al₃₇ oxynitride with 19% N", "family": "silicate glasses and oxynitrides", "design": {"base": "Al", "second": "Si", "second_percent": 63, "third": null, "third_percent": 0, "fourth": null, "fourth_percent": 0, "nitrogen": 19}, "nominal_atomic_percent": {"Al": 13.92, "N": 11.85, "O": 50.52, "Si": 23.71}, "method": "One cell of this glass, which learned potentials quenched from the melt and DFT then relaxed. One cell's values scatter about the glass's. Springs kept the hot anions from pairing. So fast a quench leaves more disorder than a real glass has, and the composition may really crystallise or unmix. VASP then calculated the cells in r²SCAN+rVV10 at one k-point, without spin. A cell counts as relaxed if no force is over 0.15 eV/Å. A learned potential proposes how the ions follow a strain or a field, and directions in which it slides are pinned. That can leave one cell's modulus a fifth too high. The moduli are Voigt's averages, an upper bound. Neighbours are counted within 1.32 times the cation's usual distance to its three nearest anions, and their means are over the cations. The mean bond length averages each kind of bond's median. The formation energy is from the elements' crystals and molecules, whose runs had their own cutoff and k-meshes, with no correction. The electrons' responses are plain r²SCAN's. The spectrum is of independent electrons on a finer mesh, with the empty bands raised by HSE06's shift. Tauc's line is fitted where α is 30,000 to 200,000 per cm, and no gap is given where it ends well below the cells' lowest transitions. The index is at 633 nm, from ε∞ in a finite field, with that spectrum's dispersion.", "check_against_measurements": {"summary": "Against measurements on dense films and bulk glasses of oxides and oxynitrides, this method's mean error, and its root-mean-square error in a change, were: density 1% low and 5% (45 cases); Young's modulus 18% low and 21% (29 cases); index 1% high and 3% (34 cases); dielectric constant κ 3% low and 37% (76 cases); Tauc gap 13% low and 23% (31 cases, and 1 with no value). Over amorphous materials of all sorts, they were 1% high and 2% for 50 bond lengths, and 1% high and 13% for 53 coordination numbers. No formation energy or thermal conductivity was compared.", "properties": {"density": {"bar": "met", "least_change_taken_as_resolved": "12%"}, "Young's modulus": {"bar": "missed, with an error in a change of 21% (23% among films), against a bar of 11% and 64% for predicting no change", "least_change_taken_as_resolved": "26%"}, "refractive index": {"bar": "missed, with an error in a change of 4.1% among films, against a bar of 3.5% and 19% for predicting no change", "least_change_taken_as_resolved": "7%"}, "dielectric constant κ": {"bar": "missed, with an error in a change of 37% (45% among films), against a bar of 15% and 90% for predicting no change", "least_change_taken_as_resolved": "45%"}, "Tauc gap": {"bar": "missed, with an error in a change of 23%, against a bar of 9% and 39% for predicting no change", "least_change_taken_as_resolved": "26%"}, "mean bond length": {"bar": "missed, with an error in a change of 2.7% among films, against a bar of 2% and 22% for predicting no change", "least_change_taken_as_resolved": "4%"}, "mean coordination number": {"bar": "missed, with an error in a change of 13% (15% among films), against a bar of 10% and 69% for predicting no change", "least_change_taken_as_resolved": "17%"}}}, "atoms_in_the_cell": {"Al": 14, "N": 12, "O": 51, "Si": 24}, "density_g_per_cm3": 2.706, "youngs_modulus_gpa": 105.361, "mean_coordination": 4.211, "mean_bond_length_angstrom": 1.717, "formation_energy_ev_per_atom": -2.579, "static_dielectric_constant": 6.641, "refractive_index": 1.651, "tauc_gap_ev": 5.839, "bulk_modulus_gpa": 60.481, "shear_modulus_gpa": 43.55, "electronic_dielectric_constant": 2.681, "hse06_gap_between_levels_at_gamma_ev": 4.592, "failures": [], "structure_from_the_learned_potential": {"cubic_cell_side_angstrom": 10.891, "positions_angstrom": {"Al": [[8.891, 6.088, 2.05], [10.793, 4.065, 1.457], [7.266, 7.364, 10.336], [6.669, 0.483, 6.61], [7.634, 8.805, 7.262], [4.383, 2.119, 4.719], [6.088, 6.973, 2.908], [10.371, 4.939, 6.835], [1.901, 7.549, 3.018], [8.625, 7.193, 4.89], [0.929, 8.419, 0.56], [7.428, 9.882, 4.049], [7.937, 6.265, 8.056], [10.492, 0.178, 10.002]], "N": [[7.174, 2.135, 7.487], [6.106, 0.954, 10.225], [7.404, 9.344, 10.748], [5.119, 1.38, 6.165], [0.396, 4.092, 5.394], [9.059, 8.842, 4.106], [7.834, 4.647, 1.51], [3.279, 3.517, 5.176], [0.525, 5.444, 8.312], [9.893, 4.807, 10.823], [7.771, 6.285, 3.492], [8.703, 4.63, 7.644]], "O": [[7.396, 1.837, 1.645], [8.841, 7.502, 0.92], [3.475, 9.671, 8.619], [7.282, 5.618, 9.94], [1.61, 1.835, 4.283], [2.809, 5.645, 9.942], [3.943, 8.714, 6.292], [3.447, 0.676, 10.408], [5.647, 7.959, 4.272], [7.864, 7.187, 6.462], [9.444, 9.121, 7.383], [8.79, 0.463, 9.904], [5.478, 3.136, 0.235], [3.044, 2.859, 10.707], [9.198, 10.082, 1.835], [7.554, 0.752, 4.078], [1.414, 2.196, 6.883], [5.477, 5.324, 2.874], [9.867, 2.318, 7.999], [4.719, 9.43, 0.21], [6.921, 7.689, 8.614], [10.505, 0.352, 6.128], [0.711, 1.355, 10.584], [7.053, 9.82, 5.819], [1.43, 6.233, 3.973], [0.283, 0.094, 8.356], [7.932, 3.077, 10.049], [3.008, 4.867, 7.417], [10.385, 9.35, 10.666], [7.184, 3.363, 3.809], [6.156, 7.506, 1.125], [0.161, 0.006, 3.329], [9.279, 6.929, 9.157], [5.203, 1.787, 3.245], [0.633, 6.816, 10.644], [6.446, 9.712, 2.484], [2.071, 9.501, 10.815], [4.61, 2.607, 8.592], [3.15, 8.292, 3.863], [10.035, 6.182, 5.367], [1.518, 4.64, 1.186], [2.506, 7.338, 8.066], [2.109, 1.174, 1.84], [10.803, 2.529, 2.268], [1.339, 9.242, 6.83], [2.364, 7.188, 1.335], [6.998, 10.318, 8.146], [10.291, 5.231, 2.815], [5.406, 4.175, 6.639], [0.447, 8.521, 2.355], [4.084, 6.229, 5.45]], "Si": [[0.153, 5.379, 4.324], [6.826, 1.871, 3.196], [1.984, 5.912, 0.39], [6.976, 4.733, 2.983], [2.806, 8.767, 7.43], [6.077, 9.167, 1.046], [2.178, 1.58, 0.277], [0.084, 1.412, 7.281], [4.511, 2.194, 10.141], [4.199, 7.788, 4.973], [0.874, 1.407, 2.906], [1.685, 2.995, 5.435], [7.283, 10.785, 9.674], [2.191, 5.794, 8.414], [6.812, 2.207, 0.197], [5.541, 2.639, 7.245], [8.2, 4.569, 10.796], [3.963, 4.764, 6.113], [10.763, 9.895, 7.058], [8.4, 3.057, 8.107], [10.451, 5.938, 9.633], [3.471, 9.923, 10.209], [10.159, 9.579, 3.081], [8.955, 9.111, 0.598]]}}, "structure_relaxed_by_dft": {"cubic_cell_side_angstrom": 10.771, "positions_angstrom": {"Al": [[8.789, 5.974, 2.045], [10.704, 3.995, 1.464], [7.27, 7.253, 10.175], [6.602, 0.501, 6.293], [7.473, 8.672, 7.189], [4.124, 2.028, 4.589], [6.021, 6.852, 2.817], [10.231, 4.891, 6.77], [1.909, 7.492, 3.01], [8.497, 7.076, 4.844], [0.937, 8.333, 0.573], [7.127, 9.601, 4.0], [7.72, 6.123, 7.953], [10.411, 0.173, 9.904]], "N": [[7.109, 2.077, 7.321], [6.041, 0.905, 10.153], [7.362, 9.213, 10.579], [4.987, 1.39, 6.034], [0.379, 3.999, 5.341], [8.875, 8.719, 4.049], [7.752, 4.499, 1.534], [3.273, 3.588, 5.081], [0.493, 5.471, 8.215], [9.775, 4.746, 10.734], [7.654, 6.133, 3.483], [8.601, 4.559, 7.596]], "O": [[7.334, 1.707, 1.733], [8.767, 7.418, 0.985], [3.376, 9.748, 8.415], [7.145, 5.489, 9.84], [1.844, 1.754, 4.287], [2.805, 5.617, 9.807], [3.945, 8.708, 6.177], [3.441, 0.696, 10.324], [5.7, 8.014, 4.108], [7.71, 7.043, 6.389], [9.319, 8.97, 7.262], [8.723, 0.476, 9.787], [5.465, 3.081, 0.319], [3.036, 2.873, 10.632], [9.127, 10.035, 1.817], [7.25, 0.652, 4.244], [1.484, 2.165, 6.852], [5.357, 5.236, 2.823], [9.814, 2.312, 7.964], [4.669, 9.24, 0.053], [6.731, 7.565, 8.507], [10.346, 0.403, 6.063], [0.704, 1.397, 10.482], [6.841, 9.581, 5.765], [1.474, 6.199, 4.017], [0.326, 0.048, 8.26], [7.856, 2.97, 9.954], [2.965, 4.958, 7.253], [10.284, 9.234, 10.548], [6.986, 3.252, 3.837], [6.112, 7.416, 1.097], [0.175, 10.77, 3.416], [9.054, 6.875, 9.147], [5.007, 1.678, 3.142], [0.619, 6.744, 10.551], [6.328, 9.729, 2.345], [2.033, 9.422, 10.642], [4.592, 2.608, 8.514], [3.202, 8.277, 3.751], [9.935, 6.119, 5.333], [1.54, 4.584, 1.204], [2.47, 7.388, 8.011], [2.122, 1.068, 1.838], [0.008, 2.511, 2.373], [1.309, 9.162, 6.59], [2.367, 7.135, 1.329], [6.945, 10.22, 8.007], [10.222, 5.192, 2.795], [5.396, 4.185, 6.603], [0.452, 8.445, 2.367], [4.224, 6.252, 5.336]], "Si": [[0.188, 5.32, 4.3], [6.624, 1.761, 3.227], [1.994, 5.848, 0.39], [6.85, 4.61, 2.976], [2.765, 8.767, 7.27], [6.005, 9.072, 0.943], [2.179, 1.586, 0.303], [0.131, 1.406, 7.231], [4.5, 2.185, 10.06], [4.255, 7.806, 4.869], [0.955, 1.347, 2.958], [1.733, 2.997, 5.421], [7.223, 10.67, 9.518], [2.159, 5.83, 8.302], [6.77, 2.11, 0.278], [5.47, 2.6, 7.126], [8.088, 4.463, 10.691], [3.996, 4.797, 6.012], [10.612, 9.782, 6.93], [8.303, 2.974, 8.017], [10.289, 5.896, 9.549], [3.423, 9.846, 10.019], [10.012, 9.483, 3.093], [8.867, 9.019, 0.612]]}}, "run_times": ["melt and quench on the learned potential PET-MAD-S 1.6 (with VASP's single points, to correct its pressure), 6 runs (101 atoms): 2,786 to 7,246 s each on 4 vCPUs (AMD EPYC, Intel Xeon).", "r²SCAN+rVV10 relaxation in VASP, 6 runs (101 atoms): 277 to 835 s each on 16 vCPUs (AMD EPYC, Intel Xeon).", "r²SCAN response to a field in VASP, 4 runs (101 atoms): 467 to 1,334 s each on 16 vCPUs (AMD EPYC, Intel Xeon).", "r²SCAN+rVV10 force constants in VASP, 4 runs (101 atoms): 384 to 692 s each on 16 vCPUs (AMD EPYC, Intel Xeon).", "r²SCAN+rVV10 elastic constants in VASP, 6 runs (101 atoms): 530 to 1,155 s each on 16 vCPUs (AMD EPYC, Intel Xeon).", "HSE06 levels in VASP, 4 runs (101 atoms): 84 to 201 s each on 16 vCPUs (AMD EPYC, Intel Xeon).", "r²SCAN optical spectrum in VASP, 4 runs (101 atoms): 309 to 611 s each on 16 vCPUs (AMD EPYC, Intel Xeon)."]}